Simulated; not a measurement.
{"formula": "Ca2Rh4PtSb3", "space_group": "P-4m2", "property": "orbital make-up of the electronic states", "method": {"name": "r²SCAN, with Löwdin's projections of the states", "program": "our DFT code", "known_error": "In our tests on 61 crystals, our DFT code and VASP agreed within 0.05 eV on a centre and 1 point on a share nine times in ten, but another choice of orbitals often changes a share by 10 to 60% of itself, and typically moves a centre by 0.1 eV, or by 0.3 for an early metal's d and 0.7 for a metal's p."}, "notes": ["Our DFT code projects the states on free atoms' orbitals, made orthogonal by Löwdin's method, and our own script averages over energy, so counts and shares are approximate.", "A shell's centre is the mean energy of the middle 80% of its filled states, over all its element's atoms, and its marks are the means around their 10% and 90% points. Its count includes its share of the bonds, so a formally empty shell has one too.", "Energies are from the Fermi level, and states are counted down to −12 eV, or −17 for Sb 5s and Sb 5p. A shell may have gaps between its marks, so its centre is a mean and needn't be a level. Weight in a distant band can pull a mark far out, and the centre too.", "Densities of states are of both spins, and are converged to about 5%, except beside narrow peaks and in dips. Those at the Fermi level are averaged over about 0.1 eV, so beside a steep edge they take in its tail.", "The rest of the states lies in shells that aren't named, such as most elements' outer s, or in no orbital, as between the atoms. Most metals' empty p shells aren't projected on, so their neighbours' counts and shares take in part of that weight.", "The empty d shell of Ca is projected on for the shares, and not for the counts.", "The d shell of Ca is wide enough to take in part of the neighbours' states, so its weight at the Fermi level can be too high.", "These states are calculated without spin–orbit coupling, which would split Pt 5d and Sb 5p."], "structure": {"cell": {"a": 4.309, "c": 10.961}, "sites": [["Ca", "2g", 0, 0.5, 0.2615], ["Rh", "1a", 0, 0, 0], ["Rh", "1b", 0.5, 0.5, 0], ["Rh", "2g", 0, 0.5, 0.6358], ["Pt", "1c", 0.5, 0.5, 0.5], ["Sb", "1d", 0, 0, 0.5], ["Sb", "2g", 0, 0.5, 0.8658]], "relaxed_in": "r²SCAN", "starting_structure": "a calculated one from the Alexandria database"}, "values": {"filled_shells": {"Rh 4d": {"electrons_per_atom": 8.6, "centre_eV": -2.71, "lower_mark_eV": -4.8, "upper_mark_eV": -1.0}, "Pt 5d": {"electrons_per_atom": 9.1, "centre_eV": -3.21, "lower_mark_eV": -4.9, "upper_mark_eV": -0.9}, "Sb 5s": {"electrons_per_atom": 1.6, "centre_eV": -10.4, "lower_mark_eV": -11.1, "upper_mark_eV": -5.6}, "Sb 5p": {"electrons_per_atom": 3.5, "centre_eV": -4.09, "lower_mark_eV": -5.7, "upper_mark_eV": -1.0}}, "states_at_the_fermi_level_per_eV_per_atom": 0.76, "mean_states_per_eV_per_atom_in_ranges_from_the_fermi_level": {"−1.5 to 0 eV": 0.74, "−0.3 to 0 eV": 0.69, "0 to 0.3 eV": 0.66, "0 to 1.5 eV": 0.54}, "shares_at_the_fermi_level_percent": {"Rh 4d": 45, "Sb 5p": 20, "Pt 5d": 15, "Ca 3d": 10, "Sb 5s": 2, "the rest": 8}, "states_at_the_fermi_level_per_eV_per_atom_of_its_element": {"Ca 3d": 0.39, "Rh 4d": 0.84, "Pt 5d": 1.16, "Sb 5s": 0.044, "Sb 5p": 0.51}}, "ground_state": {"method": "r²SCAN", "program": "our DFT code", "energy_above_hull_meV_per_atom": 95, "magnetic_order": "none"}, "notes_on_the_results": {"notes": ["Within 1.5 eV of the Fermi level the density of states, per eV and atom and averaged over about 0.1 eV, is highest (1.16) at −1.35 eV. It stays above half of that from −2.48 to −0.63 eV, which reaches beyond those 1.5 eV. Within 1.5 eV of the Fermi level it is lowest (0.30) at −0.45 eV."]}, "run_times": {"this_property": ["Our DFT code, r²SCAN single point with density of states, 2 runs (10 atoms, 256 k-points, 1,350-point k-mesh for the density of states): 72 to 74 s each on 16 vCPUs (Intel Xeon).", "Of these, the runs added for the analysis of the shells (methods run: r²SCAN) used 20 vCPU-minutes.", "Of these, the runs added for the analysis of the Fermi level (methods run: r²SCAN) used 19 vCPU-minutes.", "A calculation may also rest on runs that weren't added for it."]}}